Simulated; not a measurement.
{"formula": "HfTi2NiRh2Al3", "space_group": "Amm2", "property": "optical response and colour of a metal", "method": {"name": "r²SCAN", "program": "dft", "known_error": "In our tests on 21 metals, its reflectance near 633 nm missed the measured one by 4 percentage points in the median, but by 19 to 28 in copper, TiN and AuAl₂, and in an earlier test by 38 in VN."}, "notes": ["The spectrum is that of independent particles, without local fields or spin–orbit coupling. The free electrons' damping isn't calculated, but taken as 0.1 eV. The transitions between bands are smeared by 0.1 eV, and their lifetimes, which would smooth peaks and dips, are left out.", "A reflectance is a flat surface's at normal incidence, and the colour is that of its mirror reflection in daylight. They and ε are means over polarisations. The film is free-standing and has that mean ε, and the sunlight is AM1.5G. The sphere is far smaller than the wavelength, and a value for a range is a mean over photon energy.", "The lowest plasmon is taken as the first energy at which ε₁ rises through zero with an ε₂ under 2, or under 5 if that zero is sharp. The strongest peak of energy loss can lie far higher. Over 8 eV ε₁ often grazes zero, so the plasmon can be many eV wide, and another zero could have counted. Its energy hasn't been tested against measurement."], "values": {"unscreened_plasma_energy_of_free_electrons_eV": 1.59, "least_unscreened_plasma_energy_over_polarisations_eV": 0.81, "polarisation_of_plasmon_and_onset": "along a", "lowest_plasmon_eV": 16.59, "interband_onset_eV": null, "reflectance_percent": {"450 nm": 55, "550 nm": 54, "633 nm": 55, "650 nm": 55}, "permittivity_at_633_nm": {"ε1": 3.7, "ε2": 25}, "interband_ε2": {"0.5 eV": 29, "0.75 eV": 35, "1 eV": 62, "1.25 eV": 42, "1.5 eV": 34, "2 eV": 25, "3 eV": 17, "5 eV": 10}, "colour_CIELAB": {"L*": 78, "a*": 1, "b*": 0, "C*": 1}, "sunlight_absorbed_by_an_opaque_piece_percent": 42, "daylight_through_a_10_nm_film_percent": 20, "width_of_hyperbolic_range_eV": 0.0, "absorption_of_a_small_sphere_in_water_um2_per_um3": {"400 to 700 nm": 12, "700 to 1350 nm": 3.7}, "mean_interband_ε2_from_800_to_2500_nm": 42}, "structure": {"cell": {"a": 3.106, "b": 12.426, "c": 7.098}, "sites": [["Hf", "2a", 0, 0, 0], ["Ti", "4d", 0, 0.1962, 0.4064], ["Ni", "2a", 0, 0, 0.6085], ["Rh", "4e", 0.5, 0.1696, 0.1076], ["Al", "2b", 0.5, 0, 0.3524], ["Al", "4e", 0.5, 0.133, 0.7305]], "relaxed_in": "r²SCAN", "starting_structure": "a calculated one from the Open Quantum Materials Database"}, "ground_state": {"method": "r²SCAN", "program": "dft", "energy_above_hull_meV_per_atom": 47, "magnetic_order": "none"}, "notes_on_the_results": {"notes": ["The free electrons' plasma energy is 1.59 eV (2.5 along a, 0.8 along b and 0.9 along c). The plasmon is given for light polarised along a, where the crystal conducts best. That polarisation's ε₁ first rises through zero at 0.49 eV, but with an ε₂ of 56 that is too damped to count as a plasmon. The lowest zero that is sharp, or has little loss, is the plasmon at 16.59 eV.", "Up to 8 eV, the mean ε₂ of the transitions between bands has a local peak of 62 at 1.0 eV. For light polarised along a, the ε₂ of the transitions between bands is already over 1 at 0.3 eV, the lowest energy that is looked at, so no onset is given. A clear window, in which it stays under 1 just above the plasmon, is looked for only where the plasmon lies under 5 eV.", "At 633 nm, depending on the polarisation, it reflects 50% along a, 59% along b and 56% along c, a contrast of 9 points.", "The absorption of a small sphere of it in water has no strong, clear peak between 0.5 and 5 eV, but rises to 52 μm² per μm³ by 5 eV. The sphere's plasmon needs ε₁ near −3.5 and a small ε₂.", "From 2.17 eV to 3.50 eV, ε₁ is negative for one polarisation and positive for another, and that is the widest of several such stretches. But to count as hyperbolic it has to be larger in size than ε₂ in both, and no such range is 0.05 eV wide. Within that stretch it comes nearest at 2.40 eV, where ε is 9.7 + 18i along a, −5.2 + 22i along b and 0.51 + 19i along c."]}, "run_times": {"this_property": ["r²SCAN single point with independent-particle optics (9 atoms, 440 k-points, 220-point k-mesh for the optics, 128 bands, k·p interpolation between the k-points): 1.9 min on 4 vCPUs (AMD EPYC)."]}}